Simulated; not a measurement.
{"formula": "Rb4Cd3F10", "space_group": "I4/mmm", "property": "relaxed structure and formation energy", "method": {"name": "r²SCAN", "program": "dft", "known_error": "On oxides and halides in our tests, it missed measured formation enthalpies by 0.07 eV per atom and volumes by 1% on average. Its competing phases and elements may have used any of our builds. Put on one zero, their energies agreed within 0.13 meV per atom in nine of ten, but about one magnetic run in fifty ended in another state."}, "notes": ["A learned potential took the relaxation's first steps, and DFT finished it. No distortion of lower symmetry was looked for, except any that an order of spins or orbitals brings, so the crystal may be unstable against one.", "The hull is built from a list of measured and predicted phases of these elements, in the same method. Most of those were relaxed by a learned potential and then loosely by DFT, which in a few left the potential's cell as it was.", "A label such as Rb1 counts that element's sites, in the structure's order.", "The formation energy is relative to bcc Rb, hcp Cd and F₂ molecules.", "Our list of phases has no other structure of this formula, so none was compared.", "The gap of a halide in r²SCAN is typically 25 to 35% too narrow, by our tests."], "values": {"formation_energy_eV_per_atom": -2.734, "energy_above_hull_meV_per_atom": 0, "cohesive_energy_eV_per_atom": 3.62, "band_gap_eV": 4.17, "gap_is_direct": false, "least_direct_gap_eV": 5.33, "density_g_per_cm3": 4.7, "volume_Å3_per_atom": 18.05, "magnetic_order": "none", "dimensions_of_bonding": 3, "is_polar": false, "nearest_neighbours_Å": {"Cd–F": 2.2, "Rb–F": 2.73}, "neighbours": {"Rb1": "9 F (1 at 2.73, 4 at 2.98 and 4 at 3.13 Å)", "Rb2": "12 F (4 at 3.10, 4 at 3.11 and 4 at 3.12 Å) [RbF₁₂ cuboctahedron]", "Cd1 and Cd2": "6 F at 2.20 to 2.22 Å [CdF₆ octahedron]", "F1, F2 and F4": "2 Cd at 2.21 to 2.22 Å (177 to 180° apart) and 4 Rb at 2.98 to 3.12 Å", "F3": "1 Cd at 2.20 Å and 5 Rb (1 at 2.73 and 4 at 3.13 Å)"}, "shortest_distances_of_other_pairs_Å": {"Rb–Cd": 3.68}, "lowest_mixture_of_other_formulas": [{"formula": "Rb3Cd2F7", "space_group": "I4/mmm", "share_of_atoms": 0.706, "formation_energy_eV_per_atom": -2.743, "structure_is_from": "OQMD"}, {"formula": "RbCdF3", "space_group": "Pm-3m", "share_of_atoms": 0.294, "formation_energy_eV_per_atom": -2.712, "structure_is_from": "the Materials Project"}], "energy_above_that_mixture_meV_per_atom": 0}, "structure": {"cell": {"a": 4.416, "c": 31.458}, "sites": [["Rb", "4e", 0, 0, 0.2973], ["Rb", "4e", 0, 0, 0.4308], ["Cd", "2a", 0, 0, 0], ["Cd", "4e", 0, 0, 0.1407], ["F", "4c", 0, 0.5, 0], ["F", "4e", 0, 0, 0.0702], ["F", "4e", 0, 0, 0.2106], ["F", "8g", 0, 0.5, 0.1389]], "relaxed_in": "r²SCAN", "before_relaxation": {"source": "a calculated one from the Alexandria database", "space_group": "I4/mmm", "cell": {"a": 4.504, "c": 31.988}, "sites": [["Rb", "4e", 0, 0, 0.2967], ["Rb", "4e", 0, 0, 0.4306], ["Cd", "2a", 0, 0, 0], ["Cd", "4e", 0, 0, 0.141], ["F", "4c", 0, 0.5, 0], ["F", "4e", 0, 0, 0.0703], ["F", "4e", 0, 0, 0.2109], ["F", "8g", 0, 0.5, 0.1394]]}}, "notes_on_the_results": {"notes": ["Through its 6 F, Cd1 shares corners with 6 Cd (Cd–F–Cd 180°). Through its 6 F, Cd2 shares corners with 5 Cd (Cd–F–Cd 177 to 180°). That count leaves out Rb.", "The relaxed crystal is itself among the listed phases, one from Alexandria.", "No moments survive from a start with parallel spins.", "The band gap is indirect, from the zone-boundary point k = (0.5, 0.5, 0) to Γ. The least direct gap lies at Γ. Here k is in the reciprocal axes of the conventional cell."]}, "run_times": {"relaxation_and_ground_state": ["The learned potential PET-MAD, first guess at the structure, which DFT may not use (17 atoms): 13 s on 4 vCPUs (AMD EPYC).", "r²SCAN single point, 2 runs (17 atoms): 13 s (25 k-points, spin-polarised) and 31 s (144 k-points) on 4 vCPUs.", "r²SCAN relaxation (17 atoms, 25 k-points, 5 steps): 12 s on 4 vCPUs (AMD EPYC).", "r²SCAN single point with band energies, 2 runs (17 atoms, 25 k-points): 15 s (bands at 33 k-points) and 20 s (bands at 12 k-points) on 4 vCPUs.", "Together these used 6.9 vCPU-minutes."]}}